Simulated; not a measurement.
{"formula": "SiTe", "space_group": "Cmc2_1", "property": "Bader charges", "method": {"name": "r²SCAN+rVV10, with Bader's analysis of the density", "program": "our DFT code", "known_error": "In our tests on over 100 crystals, our DFT code's and VASP's mean charges of an element differed by 0.01 e in the median, and by about 0.3 e at most, in perchlorates, where our DFT code's match a calculation with all the electrons."}, "notes": ["A Bader charge is not an oxidation state: in a salt it's usually smaller, and in an alloy it also counts how the atoms share the space.", "Our own script averages the atoms' charges, and gives any maximum of the density on a bond between two like atoms of a non-metal or metalloid to those atoms.", "The values leave out spin–orbit coupling.", "The remaining notes are on the crystal's structure and ground state.", "Without spin–orbit coupling, a narrow gap in r²SCAN+rVV10 of a compound of Sb, Te, Hg or Tl can be too wide as well as too narrow."], "values": {"mean_charges_e": {"Si": 0.5, "Te": -0.5}, "mean_basin_volumes_Å3": {"Si": 17.9, "Te": 39.4}}, "structure": {"cell": {"a": 3.839, "b": 14.69, "c": 4.066}, "sites": [["Si", "4a", 0, 0.0414, 0], ["Te", "4a", 0, 0.3496, 0.3936]], "relaxed_in": "r²SCAN+rVV10", "starting_structure": "a calculated one from the Alexandria database"}, "ground_state": {"method": "r²SCAN+rVV10", "program": "our DFT code", "energy_above_hull_meV_per_atom": 58, "magnetic_order": "none"}, "notes_on_the_results": {"notes": ["The remaining notes are on the crystal's structure and ground state.", "The crystal's relaxation began in space group P2_1 with 4 atoms in the primitive cell, and ended within 0.03 Å of the higher symmetry of space group Cmc2_1."]}, "run_times": {"this_property": ["Our DFT code, r²SCAN+rVV10 single point with Bader charges (4 atoms, 320 k-points): 13 s on 4 vCPUs (AMD EPYC)."]}}